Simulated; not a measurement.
{"formula": "Sr7CaMn5Ti3O24", "space_group": "Cm", "property": "orbital make-up of the electronic states", "method": {"name": "r²SCAN+U (U = 1.7 eV on Mn and 1.4 eV on Ti), with Löwdin's projections of the states", "program": "our DFT code", "known_error": "In our tests on eleven compounds of Cr to Ni, VASP's U, which acts on other orbitals than our DFT code's, gave the d states 1 to 9 points more of the valence edge, in one made the lowest empty state another band's, and moved the d states' centre up by up to 0.4 eV and the anion's p down by up to 0.6 in the five where those were compared, while another choice of orbitals often changes a share by 10 to 60% of itself."}, "notes": ["Our DFT code projects the states on free atoms' orbitals, made orthogonal by Löwdin's method, and our own script averages over energy, so counts and shares are approximate.", "A shell's centre is the mean energy of the middle 80% of its filled states, over all its element's atoms, and its marks are the means around their 10% and 90% points. Its count includes its share of the bonds, so a formally empty shell has one too.", "What a shell has below the lowest energy that is counted, as in the 2s bands of N, O and F, is left out, so its count can be short.", "Energies are from the valence-band top, and states are counted down to −12 eV. A shell may have gaps between its marks, so its centre is a mean and needn't be a level. Weight in a distant band can pull a mark far out, and the centre too.", "The U lowers the filled states of the shell that it acts on and raises the empty ones, so these figures depend on its size.", "The shares of the highest filled and the lowest empty state are means over any states that are degenerate with them. Those within 0.3 eV can differ, since a flatter band nearby can outweigh that state.", "The rest of the states lies in shells that aren't named, such as most elements' outer s, or in no orbital, as between the atoms. Most metals' empty p shells aren't projected on, so their neighbours' counts and shares take in part of that weight.", "The empty d shells of Sr and Ca are projected on for the shares, and not for the counts.", "The d shells of Sr and Ca are wide enough to take in part of the neighbours' states, so their weight in the filled states can be too high.", "The remaining notes are on the crystal's structure and ground state.", "In our tests on oxides, the gap in r²SCAN with a U missed measured ones by 0.5 eV on average, and was about as often too wide as too narrow.", "r²SCAN+U can choose the wrong magnetic order, or give one to a crystal that really has none."], "caution": "The crystal's structure or ground state is in some doubt; see the notes after the results.", "structure": {"cell": {"a": 10.866, "b": 10.842, "c": 7.648, "beta": 90.02}, "sites": [["Sr", "2a", 0, 0, 0], ["Sr", "2a", 0.0002, 0, 0.4923], ["Sr", "2a", 0.4961, 0, 0.0009], ["Sr", "4b", 0.2487, 0.2481, 0.0004], ["Sr", "4b", 0.2484, 0.2486, 0.4928], ["Ca", "2a", 0.4959, 0, 0.4879], ["Mn", "2a", 0.2491, 0, 0.2473], ["Mn", "2a", 0.2489, 0, 0.7458], ["Mn", "2a", 0.7476, 0, 0.2474], ["Mn", "4b", 0.4982, 0.2492, 0.2473], ["Ti", "2a", 0.7476, 0, 0.7449], ["Ti", "4b", 0.498, 0.2487, 0.7451], ["O", "2a", 0.2391, 0, 0.9984], ["O", "2a", 0.2647, 0, 0.4958], ["O", "2a", 0.7639, 0, 0.4916], ["O", "2a", 0.7327, 0, 1.0024], ["O", "4b", 0.1204, 0.3774, 0.2693], ["O", "4b", 0.1215, 0.3762, 0.7291], ["O", "4b", 0.1242, 0.125, 0.2577], ["O", "4b", 0.1257, 0.1231, 0.7367], ["O", "4b", 0.3717, 0.1226, 0.7554], ["O", "4b", 0.3727, 0.3743, 0.2305], ["O", "4b", 0.3729, 0.3742, 0.7606], ["O", "4b", 0.3741, 0.1239, 0.2387], ["O", "4b", 0.4865, 0.252, 0.4918], ["O", "4b", 0.5104, 0.2464, 1.0021]], "relaxed_in": "r²SCAN+U (U = 1.7 eV on Mn and 1.4 eV on Ti)", "starting_structure": "a calculated one from the Materials Project"}, "values": {"filled_shells": {"Mn 3d": {"electrons_per_atom": 4.8, "centre_eV": -4.32, "lower_mark_eV": -5.5, "upper_mark_eV": -1.3}, "Ti 3d": {"electrons_per_atom": 2.0, "centre_eV": -3.5, "lower_mark_eV": -4.9, "upper_mark_eV": -1.7}, "O 2p": {"electrons_per_atom": 5.1, "centre_eV": -2.44, "lower_mark_eV": -4.9, "upper_mark_eV": -0.6}}, "shares_within_0.3_eV_of_the_valence_band_top_percent": {"O 2p": 97, "Sr 4d": 1, "the rest": 1}, "shares_within_0.3_eV_of_the_conduction_band_bottom_percent": {"Mn 3d": 76, "O 2p": 14, "the rest": 8}, "shares_of_the_highest_filled_state_percent": {"O 2p": 98, "Sr 4d": 1, "the rest": 1}, "shares_of_the_lowest_empty_state_percent": {"Mn 3d": 82, "O 2p": 9, "the rest": 9}, "other_spins_edge_below_the_valence_band_top_eV": 0.06, "other_spins_edge_above_the_conduction_band_bottom_eV": 0.0, "top_and_bottom_have_opposite_spins": false}, "ground_state": {"method": "r²SCAN+U", "program": "our DFT code", "energy_above_hull_meV_per_atom": 27, "magnetic_order": "ferrimagnetic", "kind_of_order_is_decided_in_this_method": false}, "notes_on_the_results": {"notes": ["The remaining notes are on the crystal's structure and ground state.", "The magnetic order is undecided, since the lowest states are too close to rank with confidence.", "In rougher runs, whose k-points may differ, another magnetic order lies only 1.5 meV per Mn above the one that is given, and has a gap in r²SCAN+U that is about 0.3 eV narrower."]}, "run_times": {"this_property": ["Our DFT code, r²SCAN+U single point with density of states, 2 runs (40 atoms, 4×4×4 k-mesh, 8×8×8 k-mesh for the density of states, spin-polarised): 10 to 11 min each on 16 vCPUs (AMD EPYC).", "Of these, the runs added for the analysis of the shells (methods run: r²SCAN+U) used 2.8 vCPU-hours.", "Of these, the runs added for the analysis of the band edges (methods run: r²SCAN+U) used 3.0 vCPU-hours.", "A calculation may also rest on runs that weren't added for it."]}}